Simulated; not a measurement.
{"material": "P-62m Pt₂Ge(10-10) on Fm-3m NdTe(100)", "family": "joints between two conductors", "design": {"substrate": "NdTe", "film": "Pt2Ge", "fit": 1}, "method": "One abrupt interface between two stoichiometric slabs in vacuum, at 0 K, with the film strained to the substrate. Indices are on the axes of each space group's standard setting. Each crystal was relaxed beforehand in r²SCAN+rVV10 in VASP. The learned potential PET-MAD ranked its faces and endings, and with D3 chose the arrangement, and but for magnetic metals and some other magnets set the film's thinning and inner displacements and each slab's far face, which DFT holds as they are. r²SCAN+rVV10 in our DFT code (PAW, 480 eV, dipole correction) relaxed up to 6 Å on each side of the interface, and the same atoms of each slab alone, for up to three pairs of endings. The values are those of the pair with the highest work of separation less the cost of its two cuts, which is the potential's less what the bare slabs gain in DFT.", "check_against_measurements": {"summary": "The works were compared with published values for 30 pairs. The 6 pairs of solid elements, whose values rest on estimated surface energies, were 0.27 J/m² off (root mean square), but the 24 of a metal on a carbide, nitride or boride, mostly measured as liquid drops and then raised by 28% (the median by which the solid metals' calculated surface energies exceed their liquids' measured surface tensions), were 1.3 J/m² too high on average, and their differences hardly beat predicting none (1.15 against 1.26 J/m²). The work functions of 41 faces, nearly all of elements, were 0.31 eV off, and 0.11 eV too low on average. Works between other compounds, and the distance, are unchecked. About a fifth of the library was added after this comparison: most of its magnets, ordered alloys and semimetals, every crystal of over 24 atoms, and those with Pr, Nd or a noble gas.", "properties": {"work of separation": {"bar": "missed, with an error in a change of 1.18 J/m², against a bar of 0.45 and 1.44 for predicting no change", "least_change_taken_as_resolved": "1.45 J/m²"}, "contact potential": {"bar": "missed, with an error in a change of 0.41 eV, against a bar of 0.30 and 0.82 for predicting no change", "least_change_taken_as_resolved": "0.45 eV"}}}, "warnings": ["The 4f electrons of Nd are held in the core, as for a trivalent atom, by pslibrary's PAW files with an added f projector that was set by agreement with VASP.", "Nothing tests how far the two crystals would react in time, or whether this interface could be grown. Other faces, endings or oxygen contents can give very different values."], "caution": "Some of these results are doubtful; see the notes after them.", "substrate": {"formula": "NdTe", "space_group": "Fm-3m", "lattice_lengths_A": [6.339, 6.339, 6.339], "face": "(100)", "cells_in_the_ending": 1, "outer_planes_before_relaxing": "NdTe, NdTe at 3.2 Å", "on_the_relaxed_bare_face": "each element's outermost atom lies at a depth of 0.0 Å for Te and 0.6 Å for Nd", "bare_work_function_eV": 3.13}, "film": {"formula": "Pt2Ge", "space_group": "P-62m", "lattice_lengths_A": [6.712, 6.712, 3.548], "face": "(10-10)", "cells_in_the_ending": 1, "outer_planes_before_relaxing": "PtGe, Pt at 0.6 Å, Pt₂Ge at 2.2 Å", "on_the_relaxed_bare_face": "each element's outermost atom lies at a depth of 0.0 Å for Ge and 0.1 Å for Pt", "note": "The lattice lengths are the unstrained crystal's, and the bare levels the strained film's.", "bare_work_function_eV": 5.08}, "fit": "5 cells of Pt₂Ge(10-10) on 6 of NdTe(100), with [1-216] along [01-3], in 120.5 Å² and 138 atoms; the film is strained by +4.5% and −3.2% in the plane and −0.5% along its normal", "values": {"work_of_separation_J_per_m2": 2.2, "shortest_distance_across_A": 2.88, "contact_potential_eV": 1.94}, "standard_errors": {}, "definitions": {"work_of_separation_J_per_m2": "The energy to part the interface into two relaxed slabs, with the film still strained.", "shortest_distance_across_A": "The shortest distance between an atom of the substrate and one of the film.", "contact_potential_eV": "The film's work function less the substrate's, on the bare faces that join."}, "search": ["the learned potential PET-MAD, with D3's dispersion, relaxed 32 placings, and has a work of separation of 2.18 J/m² for this one", "NdTe ends, before relaxing and in one cell of its face, in NdTe, NdTe at 3.2 Å", "Pt₂Ge ends, before relaxing and in one cell of its face, in PtGe, Pt at 0.6 Å, Pt₂Ge at 2.2 Å", "the potential has no spin, and was given La in place of Nd"], "other_endings": [], "bonding": "shortest distance across 2.88 Å (Pt–Nd, the film's atom first); contacts within 1.17 times their covalent radii and 0.7 Å of both atoms' shortest: Pt–Nd 14.1 per nm² at 2.88–3.57 Å, Ge–Nd 6.6 per nm² at 3.00–3.49 Å", "structure": {"cell_A": [[4.482, 8.965, 0.0], [-8.965, 8.965, 0.0], [0.0, 0.0, 38.4]], "symbols": "Nd Te Nd Te Nd Te Nd Te Nd Te Nd Te Nd Te Nd Te Nd Te Nd Te Nd Te Nd Te Nd Te Nd Te Nd Te Nd Te Nd Te Nd Te Nd Te Nd Te Nd Te Nd Te Nd Te Nd Te Pt Ge Pt Pt Pt Ge Pt Ge Pt Pt Ge Pt Pt Pt Ge Pt Ge Pt Pt Ge Pt Pt Pt Ge Pt Ge Pt Pt Ge Pt Pt Pt Ge Pt Ge Pt Pt Ge Pt Pt Pt Ge Pt Ge Pt Pt Ge Pt Pt Pt Ge Pt Ge Pt Pt Ge Pt Pt Pt Ge Pt Ge Pt Pt Ge Pt Pt Pt Ge Pt Ge Pt Pt Ge Pt Pt Pt Ge Pt Ge Pt Pt Ge Pt Pt Pt Ge Pt Ge Pt", "substrate_atoms": 48, "positions_from_the_learned_potential_A": [[-2.24, 6.72, 8.12], [-4.48, 4.48, 7.66], [0.0, 13.44, 11.03], [-2.24, 6.72, 11.21], [-2.22, 6.73, 14.43], [-4.47, 4.5, 14.39], [-4.36, 4.64, 18.64], [-2.09, 6.81, 17.56], [-2.24, 11.21, 8.12], [-4.48, 8.96, 7.66], [-4.48, 8.96, 11.03], [-2.24, 11.2, 11.21], [-2.22, 11.2, 14.43], [-4.48, 8.97, 14.45], [-4.61, 8.99, 18.26], [-2.06, 11.19, 17.6], [-6.72, 6.72, 8.12], [-4.48, 13.45, 7.66], [-4.48, 13.44, 11.03], [-2.24, 15.68, 11.21], [-2.25, 15.68, 14.38], [-4.48, 13.43, 14.43], [-4.54, 13.3, 18.2], [-2.32, 15.62, 17.54], [-6.72, 11.21, 8.12], [-8.96, 8.96, 7.66], [-4.48, 17.93, 11.03], [-6.72, 11.2, 11.21], [-6.74, 11.2, 14.35], [4.47, 8.95, 14.41], [4.47, 8.97, 18.49], [-6.92, 11.28, 17.46], [2.25, 6.72, 8.12], [0.0, 4.48, 7.66], [0.0, 4.48, 11.03], [2.24, 6.72, 11.21], [2.23, 6.71, 14.41], [-0.0, 4.48, 14.33], [-0.03, 4.55, 19.12], [2.19, 6.66, 17.55], [-2.24, 2.24, 8.12], [0.0, 8.96, 7.66], [0.0, 8.96, 11.03], [2.24, 11.2, 11.21], [-2.24, 2.25, 14.42], [0.02, 8.97, 14.34], [0.2, 8.95, 18.92], [-2.19, 2.31, 17.56], [-1.11, 7.92, 30.68], [-0.79, 13.74, 30.74], [-2.85, 5.49, 30.35], [-5.05, 6.75, 29.06], [-0.46, 6.19, 28.54], [-2.67, 7.47, 28.77], [-3.18, 5.43, 27.19], [1.17, 5.74, 26.83], [-1.57, 7.71, 26.42], [-4.37, 6.98, 25.14], [-2.06, 5.64, 24.95], [0.27, 6.31, 24.6], [-1.86, 7.68, 23.25], [-3.53, 5.37, 23.05], [0.57, 8.4, 23.1], [0.15, 6.9, 21.12], [-2.23, 6.29, 21.04], [-4.38, 7.36, 20.68], [-0.22, 4.33, 30.68], [0.11, 10.15, 30.74], [2.52, 10.87, 30.35], [0.33, 12.13, 29.06], [0.44, 2.6, 28.54], [-1.78, 3.88, 28.77], [2.2, 10.8, 27.19], [-6.9, 11.12, 26.83], [-0.67, 4.13, 26.42], [0.98, 12.28, 25.08], [-1.21, 2.11, 24.86], [1.16, 2.86, 24.65], [-0.82, 4.08, 23.12], [1.8, 10.64, 22.85], [1.33, 4.88, 22.22], [1.21, 2.66, 21.04], [-1.14, 1.99, 20.91], [-2.73, 3.84, 20.95], [-8.29, 9.71, 30.68], [1.0, 6.56, 30.74], [3.42, 7.28, 30.35], [1.23, 8.55, 29.06], [-7.63, 7.98, 28.54], [3.6, 9.26, 28.77], [3.1, 7.22, 27.19], [-6.0, 7.53, 26.83], [0.22, 0.54, 26.42], [1.98, 8.78, 25.12], [-4.8, 16.37, 24.89], [-6.95, 8.22, 24.64], [-0.03, 0.45, 23.11], [2.59, 6.91, 23.01], [-6.66, 10.23, 22.97], [-6.68, 9.06, 20.63], [-4.12, 16.59, 21.29], [2.55, 8.65, 20.87], [-2.91, 15.09, 30.68], [-7.06, 11.94, 30.74], [-4.65, 12.66, 30.35], [2.12, 4.96, 29.06], [-2.25, 13.36, 28.54], [-4.47, 14.64, 28.77], [-4.97, 12.6, 27.19], [-0.62, 12.91, 26.83], [-3.36, 14.88, 26.42], [-6.14, 14.1, 25.14], [-3.93, 12.83, 24.87], [-1.55, 13.59, 24.63], [-3.46, 14.94, 23.02], [-5.57, 12.53, 22.9], [-5.62, 6.77, 22.91], [-1.15, 13.73, 21.24], [-3.44, 12.98, 21.2], [-5.35, 14.47, 20.82], [-2.01, 11.51, 30.68], [-6.17, 8.36, 30.74], [-3.75, 9.07, 30.35], [-5.94, 10.34, 29.06], [-1.36, 9.77, 28.54], [-3.57, 11.05, 28.77], [-4.07, 9.01, 27.19], [0.27, 9.33, 26.83], [-2.47, 11.3, 26.42], [-5.24, 10.59, 25.12], [-3.02, 9.26, 24.92], [-0.68, 10.02, 24.66], [-2.72, 11.42, 23.08], [-4.47, 9.03, 22.93], [-0.28, 12.03, 22.84], [-0.74, 9.85, 21.54], [-3.13, 9.69, 20.97], [-4.99, 11.26, 20.37]], "relaxed_positions_A": [[-2.24, 6.72, 8.12], [-4.48, 4.48, 7.66], [0.0, 13.44, 11.03], [-2.24, 6.72, 11.21], [-2.21, 6.72, 14.37], [-4.46, 4.49, 14.32], [-4.36, 4.69, 18.69], [-2.1, 6.78, 17.42], [-2.24, 11.21, 8.12], [-4.48, 8.96, 7.66], [-4.48, 8.96, 11.03], [-2.24, 11.2, 11.21], [-2.2, 11.2, 14.44], [-4.47, 8.96, 14.37], [-4.58, 8.93, 18.28], [-2.03, 11.16, 17.51], [-6.72, 6.72, 8.12], [-4.48, 13.45, 7.66], [-4.48, 13.44, 11.03], [-2.24, 15.68, 11.21], [-2.24, 15.68, 14.39], [-4.47, 13.42, 14.37], [-4.49, 13.21, 18.2], [-2.34, 15.65, 17.49], [-6.72, 11.21, 8.12], [-8.96, 8.96, 7.66], [-4.48, 17.93, 11.03], [-6.72, 11.2, 11.21], [-6.73, 11.2, 14.35], [4.48, 8.95, 14.33], [4.52, 9.02, 18.53], [-6.86, 11.24, 17.42], [2.25, 6.72, 8.12], [0.0, 4.48, 7.66], [0.0, 4.48, 11.03], [2.24, 6.72, 11.21], [2.25, 6.7, 14.41], [0.01, 4.48, 14.28], [-0.04, 4.55, 19.04], [2.29, 6.63, 17.5], [-2.24, 2.24, 8.12], [0.0, 8.96, 7.66], [0.0, 8.96, 11.03], [2.24, 11.2, 11.21], [-2.22, 2.24, 14.4], [0.03, 8.96, 14.31], [0.24, 8.89, 18.72], [-2.19, 2.3, 17.48], [-1.11, 8.03, 30.58], [-0.79, 13.85, 30.63], [-2.85, 5.6, 30.25], [-5.05, 6.87, 28.96], [-0.46, 6.3, 28.44], [-2.67, 7.58, 28.66], [-3.18, 5.54, 27.08], [1.17, 5.85, 26.73], [-1.57, 7.82, 26.32], [-4.41, 7.06, 25.02], [-2.14, 5.74, 24.82], [0.24, 6.42, 24.55], [-1.88, 7.73, 23.17], [-3.61, 5.43, 22.88], [0.56, 8.44, 23.0], [0.19, 6.85, 21.0], [-2.13, 6.24, 20.88], [-4.3, 7.26, 20.62], [-0.22, 4.45, 30.58], [0.11, 10.26, 30.63], [2.52, 10.98, 30.25], [0.33, 12.24, 28.96], [0.44, 2.71, 28.44], [-1.78, 3.99, 28.66], [2.2, 10.92, 27.08], [-6.9, 11.23, 26.73], [-0.67, 4.24, 26.32], [0.96, 12.4, 24.99], [-1.21, 2.2, 24.78], [1.16, 2.96, 24.55], [-0.86, 4.21, 23.15], [1.82, 10.76, 22.81], [1.28, 4.76, 22.03], [1.3, 2.53, 20.76], [-1.06, 2.03, 20.86], [-2.65, 3.86, 20.88], [-8.28, 9.83, 30.58], [1.0, 6.68, 30.63], [3.42, 7.39, 30.25], [1.23, 8.66, 28.96], [-7.63, 8.09, 28.44], [3.6, 9.37, 28.66], [3.1, 7.33, 27.08], [-6.0, 7.65, 26.73], [0.22, 0.65, 26.32], [1.95, 8.84, 25.02], [-4.87, 16.42, 24.76], [-6.98, 8.27, 24.54], [-0.08, 0.51, 23.11], [2.49, 6.87, 22.83], [-6.7, 10.29, 22.88], [-6.78, 8.72, 20.87], [-4.48, 16.54, 21.16], [2.36, 8.83, 20.8], [-2.91, 15.2, 30.58], [-7.06, 12.06, 30.63], [-4.65, 12.77, 30.25], [2.12, 5.07, 28.96], [-2.25, 13.47, 28.44], [-4.47, 14.75, 28.66], [-4.97, 12.71, 27.08], [-0.62, 13.03, 26.73], [-3.36, 15.0, 26.32], [-6.15, 14.17, 25.03], [-3.95, 12.91, 24.73], [-1.6, 13.69, 24.54], [-3.61, 15.02, 23.01], [-5.58, 12.53, 22.79], [-5.75, 6.83, 22.72], [-1.33, 13.74, 21.19], [-3.53, 12.77, 21.04], [-5.4, 14.32, 20.71], [-2.01, 11.62, 30.58], [-6.17, 8.47, 30.63], [-3.75, 9.19, 30.25], [-5.94, 10.45, 28.96], [-1.36, 9.89, 28.44], [-3.57, 11.16, 28.66], [-4.07, 9.12, 27.08], [0.27, 9.44, 26.73], [-2.47, 11.41, 26.32], [-5.26, 10.66, 25.03], [-3.02, 9.36, 24.8], [-0.67, 10.1, 24.55], [-2.69, 11.44, 23.02], [-4.48, 9.06, 22.84], [-0.29, 12.07, 22.68], [-0.58, 9.82, 21.33], [-2.94, 9.44, 20.93], [-4.91, 10.86, 20.46]], "largest_force_eV_per_A": 0.04}, "notes_on_the_results": {"warnings": ["The joined cell has rearranged, moving an atom of Nd in NdTe by 1.5 Å, and another search could end elsewhere.", "In the joined cell, through much of the slab of Pt₂Ge, some distances between neighbours have changed by about 0.7 Å beyond any strain, so it may no longer have the structure that is named."]}, "run_times": ["structure search with the learned potential PET-MAD and D3 (138 atoms): 144 s on 16 vCPUs (Intel Xeon).", "r²SCAN+rVV10 relaxation of a slab in our DFT code, 3 runs (48 to 138 atoms): 122 to 571 s each on 16 vCPUs (AMD EPYC, Intel Xeon).", "r²SCAN+rVV10 single point of a slab in our DFT code (138 atoms): 349 s on 60 vCPUs (AMD EPYC).", "r²SCAN+rVV10 single point of a slab in our DFT code, 2 runs (48 to 90 atoms): 81 to 217 s each on 16 vCPUs (AMD EPYC)."]}